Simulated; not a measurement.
{"formula": "YbS", "space_group": "Fm-3m", "property": "the optical frequencies, with the atoms that move in each", "method": {"name": "lattice dynamics at Γ, starting from the crystal as relaxed in optB86b-vdW", "program": "VASP 6.6.1", "run_in": "optB86b-vdW", "as_run": ["VASP calculated the vibrations at Γ from displacements in optB86b-vdW, for the relaxed crystal."], "in_general": "The harmonic frequencies at the zone centre of the primitive cell are calculated in the ground state's own method and magnetic order, for a metal or an insulator. They leave out the longitudinal shift, anharmonicity and the rest of the zone, so they can't show that a crystal is stable. Against 15 or more crystals' measurements, r²SCAN's and HSE06's highest frequency was typically 2 or 3% off, more if soft. Our DFT code gives the force constants, or VASP the forces on displaced atoms, from which our own scripts take them. The scripts impose the crystal's symmetry and the acoustic sum rule, and find the modes."}, "notes": ["VASP calculated the vibrations at Γ from displacements in optB86b-vdW, for the relaxed crystal."], "structure": {"cell": {"a": 5.521}, "sites": [["Yb", "4a", 0, 0, 0], ["S", "4b", 0.5, 0.5, 0.5]], "relaxed_in": "optB86b-vdW", "starting_structure": "a measured one from the Crystallography Open Database"}, "values": {"lowest_optical_vibration_at_Γ_in_cm⁻¹": 232, "highest_vibration_at_Γ_without_the_longitudinal_shift_in_cm⁻¹": 232}, "notes_on_the_results": {"notes": ["Optical vibrations at Γ in cm⁻¹: 232 (×3). Its kinetic energy is 84% S and 16% Yb.", "Each element's frequency in cm⁻¹, if one of its atoms moved in every primitive cell, all in step, with the other atoms held, as a root mean square over sites and directions: Yb 92 and S 213. That leaves out the forces between an atom and its own copies, the nearest 3.9 Å away, so an atom that moved alone could be far faster. The root mean square of all the frequencies at Γ, with the three acoustic ones as zero, is 164 cm⁻¹."]}, "run_times": {"this_calculation": ["VASP, optB86b-vdW forces in one displaced cell for Γ phonons, 2 runs (2 atoms, 17×17×17 k-mesh): 1.9 to 2.0 min each on 16 vCPUs."]}}